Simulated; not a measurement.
{"formula": "Li2AcAlO4", "space_group": "I-42m", "property": "effective masses", "method": {"name": "r²SCAN without spin–orbit coupling or phonons, as the bare bands' conductivity masses, averaged over each edge's carriers at 300 K", "program": "The DFT code and BoltzTraP2 26.3.1", "known_error": "In our tests against HSE06 with spin–orbit coupling, r²SCAN's mean masses were 8% off for the electrons of 12 semiconductors and 13% off for the holes of nine, which were mostly too light."}, "notes": ["A carrier's mass is the harmonic mean over directions.", "The distance to the next band is the least at one k-point, among the states within 0.1 eV of the edge.", "Spin–orbit coupling on its heavy atoms can change the masses markedly.", "Coordinates of k are in the reciprocal axes of the conventional cell.", "The remaining notes are on the crystal's structure and ground state.", "The gap in r²SCAN is typically 20 to 30% too narrow, by our tests.", "With spin–orbit coupling a gap in r²SCAN is usually too narrow, so it needn't be nearer the real one than the gap without."], "caution": "Some of these results are doubtful; see the notes after them.", "structure": {"cell": {"a": 5.287, "c": 6.823}, "sites": [["Li", "4d", 0, 0.5, 0.25], ["Al", "2a", 0, 0, 0], ["Ac", "2b", 0, 0, 0.5], ["O", "8i", 0.1932, 0.1932, 0.1514]], "relaxed_in": "r²SCAN", "starting_structure": "a calculated one from the Alexandria database"}, "values": {"electron_mass_mₑ": 0.47, "electron_masses_by_direction_mₑ": {"in the ab plane": 0.47, "along c": 0.45}, "electron_density_of_states_mass_mₑ": 0.46, "effective_density_of_conduction_states_at_300_K_per_cm3": 7.8e+18, "conduction_bottom_at": "Γ", "distance_to_the_next_conduction_band_eV": 0.51, "hole_mass_mₑ": 1.2, "hole_masses_by_direction_mₑ": {"in the ab plane": 1.0, "along c": 1.7}, "hole_density_of_states_mass_mₑ": 4.1, "effective_density_of_valence_states_at_300_K_per_cm3": 2.1e+20, "valence_top_at": "zone-boundary point k = (0.5, 0.5, 0)", "distance_to_the_next_valence_band_eV": 0.0}, "ground_state": {"method": "r²SCAN", "program": "dft", "energy_above_hull_meV_per_atom": 26, "magnetic_order": "none"}, "notes_on_the_results": {"notes": ["With spin–orbit coupling the valence top is at Γ, so the holes' masses may differ from these."]}, "run_times": {"this_property": ["r²SCAN single point with band energies, 4 runs (8 atoms, 5×5×5 k-mesh): from 11 s (bands at 59 k-points) to 31 s (bands at 253 k-points) on 4 vCPUs (Intel Xeon), summing to 80 s.", "r²SCAN single point with band energies, 2 runs (8 atoms, 5×5×5 k-mesh, bands at 320 k-points): 9 to 10 s each on 16 vCPUs (Intel Xeon).", "BoltzTraP2, band interpolation and Boltzmann transport (8 atoms, 4 bands, 672 irreducible k-points): 27 s on 4 vCPUs (AMD EPYC).", "Together these used 12 vCPU-minutes."]}}